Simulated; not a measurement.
{"formula": "CaCoCl4", "space_group": "Cmcm", "property": "band gap", "method": {"name": "HSE06, without phonons or spin–orbit coupling", "program": "dft", "known_error": "In our tests on 44 magnetic insulators of 3d metals, HSE06 missed the measured gap, mostly an edge of absorption, by 0.7 eV on average, and was usually too wide."}, "notes": ["Whether the gap is direct is judged in the zone of the magnetic cell, which is twice as large as the crystal's primitive cell and folds its bands.", "Excitations within a partly filled d shell can absorb light far below this gap.", "The remaining notes are on the crystal's structure and ground state.", "r²SCAN+U+rVV10 can choose the wrong magnetic order, or give one to a crystal that really has none."], "values": {"band_gap_eV": 4.43, "gap_type": "indirect, but nearly direct", "least_direct_gap_eV": 4.44, "sizes_of_the_largest_moments_within_atomic_spheres_μB": {"Co": 2.61}}, "structure": {"cell": {"a": 7.455, "b": 9.752, "c": 8.511}, "sites": [["Ca", "4a", 0, 0, 0], ["Co", "4c", 0, 0.3781, 0.25], ["Cl", "8f", 0, 0.2755, 0.0125], ["Cl", "8g", 0.2373, 1.0053, 0.25]], "relaxed_in": "r²SCAN+U+rVV10 (U = 2.3 eV on Co)", "starting_structure": "a calculated one from the Alexandria database"}, "ground_state": {"method": "r²SCAN+U+rVV10", "program": "dft", "energy_above_hull_meV_per_atom": 70, "band_gap_eV": 3.33, "magnetic_order": "antiferromagnetic"}, "run_times": {"this_property": ["HSE06 single point with band energies (24 atoms, 12 k-points, bands at 5 k-points, spin-polarised): 51 s on 32 vCPUs (Intel Xeon)."]}}